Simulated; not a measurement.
{"step": "Si2H6* → SiH3SiH2* + H*", "covered_by": "F*, 12 in the cell, or 11.8 a nm²", "face": "Ru(0001)", "about": "Part of a network of reactions for the thermal atomic layer deposition of Ru on itself. The slab was cut from the crystal at rev-vdW-DF2's lattice (a = 2.711, c = 4.276 Å), and is 6.4 Å thick, with its lowest 50% of atoms held. In rev-vdW-DF2's tests of this slab with Cl, CO and an adatom, a finer k-mesh than the energies' moved an energy of adsorption by up to 0.01 eV (0.5%), a wider cell (where the site was the same) by 0.01 eV (0.6%), and more held layers by 0.07 eV (3.3%), where the percentages are of those energies' mean size.", "method": "Plane-wave PAW DFT in our DFT code. rev-vdW-DF2 made the structures and vibrations, from starts that learned potentials proposed, and r²SCAN+rVV10, optB88-vdW and RPBE are single points on those structures. optB88-vdW is close kin to rev-vdW-DF2, so their agreement shows little. RPBE has no dispersion, so it binds large fragments too weakly, to the slab and to each other. A star marks what is adsorbed. Energies are electronic, with no zero-point energy unless they say so. PET-MAD ran with D3 dispersion. The slab is Ru64, with its lowest 32 atoms held, in a cell of 1.02 nm² by 25 Å, with a dipole correction. Its k-mesh is 2×2 shifted for structures and 3×3 shifted for energies, which are extrapolated from a Gaussian smearing of 0.2 eV. Each energy had a search for lower electronic states. rev-vdW-DF2's also tested for a magnet, and the other methods have spin only where it found one. In a bond or a structure the slab's atoms are marked (s) and the layer's (l), and z is from the slab's highest atom under the layer alone. Atoms count as bonded within 1.22 times the sum of their covalent radii plus 0.1 Å, and hollows of different stacking aren't told apart. Wavenumbers are with the slab held still, so by the reduced mass the stretch of a bond to one of its atoms is too low, by up to about half where that atom is much the lighter. The layer is held still too, so the stretch of a heavy atom's bond to one of its light atoms can be several times too low. The layer's copies are spectators, and whatever the equation names is added to them. Every structure has that same count, which stay whole on the slab but are arranged anew, and its energy is taken against the layer alone, as its own search arranged it, which needn't be the lowest way. What is added can squeeze the spectators into the rest of a small cell, which can cost more than on a wide face at this coverage. Only a metal atom that is added, bare or in a complex, may bond to spectators, and not if one of its ligands is their like. Any other bond to one counts as another species, and so as another step. Whether such a layer would form, or last at a process's temperature, isn't tested here. Each reactant and product is at its lowest found, in a cell of its own with the whole layer. But Si2H6* was sought by landing the free molecule, so a lower form may lie behind a barrier. A path may pass through such a form, and the values still count from the given one.", "the_layer_alone_in_rev-vdW-DF2": {"copies_by_their_bonds": {"F to 3 Ru": 8, "F to 1 Ru": 4}}, "search": "The learned potential PET-MAD began 18 scans and 40 guesses with the bonds half made, tried tops in 32 further arrangements of the spectators, and refined the lowest. DFT tried 2 of its lowest paths, and a lower one may exist. Moves between sites, of the spectators too, are taken to be faster than the step.", "known_errors": ["Against 15 barriers of small molecules on Ru, Rh, Ir and NiAl, derived from measurements (three are those of functionals that match molecular beams, one of them RPBE), the mean absolute error was 0.41 eV (46% of the mean size) in rev-vdW-DF2, 0.50 (55%) in r²SCAN+rVV10, 0.35 (39%) in optB88-vdW and 0.16 (18%) in RPBE. On average rev-vdW-DF2 put the 7 from the gas 0.56 eV (77%) too low, the 5 splittings on the surface 0.29 eV (31%) too low and the 3 recombinations 0.28 eV (22%) too high. In rev-vdW-DF2, 29 differences between them of over 0.2 eV (0.87 on average) were 58% off, and 86% had the right sign. So rev-vdW-DF2 missed our pass mark (0.2 eV and 25%, with differences under 50% off and 85% right in sign). RPBE met it. Trends between faces are barely tested. No measured case had a halogen, a precursor or a large ligand, or was on Mo or a silicide.", "That check is of clean faces. Among spectators only two values were checked, water's binding among O on Ru and CO's barrier to burning among O on Rh (with 0.44 of a layer, against the measured 0.5), and the mean absolute error was 0.18 eV (20% of the mean size) in rev-vdW-DF2, 0.33 (37%) in r²SCAN+rVV10, 0.18 (21%) in optB88-vdW and 0.27 (30%) in RPBE. These are too few for a pass.", "A lower arrangement may exist. A fragment that is no step's reactant has seldom had such a start.", "Of 161 random states and tops on covered faces, a search twice as long from another seed found one lower by over 0.1 eV for 29 (18%), by 1.12 eV at most, and only a higher one for 25. It found one for 1 of the 2 that had none.", "In 14 random cases with no spin in the narrower cells, VASP's r²SCAN+rVV10 gave the saddles' heights over their two ends within 0.008 eV of this program's on average (1.0% of their mean size), and 0.04 eV at worst."], "outcome": "The top is a saddle that was converged on DFT's forces, with a negative curvature along its mode. DFT relaxations from its two sides gave the structures before and after it. Those could stop at 0.05 eV/Å, so either may be a shelf and no true minimum. The Si–H distance is already 2.02 Å in the minimum before this saddle, which is past what counts as a bond. ", "top_above_the_reactants_eV": {"covered": {"r²SCAN+rVV10": 0.33, "optB88-vdW": 0.78, "RPBE": 0.84}}, "top_above_the_free_molecule_eV": {"covered": {"r²SCAN+rVV10": -0.96, "optB88-vdW": -0.55, "RPBE": 0.65, "signs": "differ, but only by RPBE's"}}, "top_above_the_products_eV": {"covered": {"r²SCAN+rVV10": 0.66, "optB88-vdW": 0.8, "RPBE": 0.97}}, "reaction_energy_eV": {"covered": {"rev-vdW-DF2": -0.03, "r²SCAN+rVV10": -0.33, "optB88-vdW": -0.03, "RPBE": -0.13, "range": "0.30 eV, 231% of their mean size (0.30 eV without RPBE)", "signs": "too near zero to tell"}}, "rates": {"about": "By transition-state theory, at kT/h over the highest in free energy of the top and the two sides, with no tunnelling, diffusion or count of equivalent paths. Where two fragments meet, a constant is per site, and is to be multiplied by both coverages. The adsorbate's atoms vibrate harmonically on a rigid slab, with imaginary modes and those under 50 cm⁻¹ raised to that, which understates the entropy of what is loosely bound. They leave out the layer's own vibrations and the entropy of its arrangements.", "°C": [200, 300, 400], "forward": {"rev-vdW-DF2_zero_point_change_to_the_top_eV": -0.04, "rev-vdW-DF2_prefactor_over_the_top_at_300_°C_per_s": "7.6e+13", "log10_rate_constant_per_s": {"rev-vdW-DF2": [5.5, 7.0, 8.1], "r²SCAN+rVV10": [10.7, 11.3, 11.7], "optB88-vdW": [6.0, 7.4, 8.4], "RPBE": [5.3, 6.8, 7.9], "range": [5.4, 4.5, 3.8], "range_without_RPBE": [5.2, 4.3, 3.6]}}, "backward": {"rev-vdW-DF2_zero_point_change_to_the_top_eV": -0.03, "rev-vdW-DF2_prefactor_over_the_top_at_300_°C_per_s": "1.1e+13", "log10_rate_constant_per_s": {"rev-vdW-DF2": [4.2, 5.8, 6.9], "r²SCAN+rVV10": [6.2, 7.5, 8.3], "optB88-vdW": [4.7, 6.2, 7.3], "RPBE": [2.9, 4.7, 6.0], "range": [3.3, 2.8, 2.3], "range_without_RPBE": [2.0, 1.7, 1.4]}}, "from_the_gas": {"about": "Of an ideal gas that is trapped at every collision, and then either leaves or takes this step, on 15 sites a nm². It assumes a free way to where the path begins, which may be a ready hole in the layer, so the real chance may be orders of magnitude lower.", "collisions_per_site_and_s_at_10_Pa": [10000.0, 9300.0, 8600.0], "log10_chance_per_collision_if_the_way_in_is_free": {"rev-vdW-DF2": [0.0, 0.0, 0.0], "r²SCAN+rVV10": [0.0, 0.0, 0.0], "optB88-vdW": [0.0, 0.0, -0.1], "RPBE": [-10.8, -9.5, -8.5], "range": [10.8, 9.5, 8.5], "range_without_RPBE": [0.0, 0.0, 0.1]}}}, "in_rev-vdW-DF2": {"apart": {"Si2H6*": "Si to 3 Ru; H to 1 Ru (×3)", "H*": "H to 3 Ru", "SiH3SiH2*": "Si to 3 Ru; H to 1 Ru (×2)"}, "along_the_path": {"before": {"eV_against_the_top_on_the_structures_mesh": -0.02, "parting_Si5–H7_Å": 2.02, "bonded": "Si to 3 Ru; H to 1 Ru (×3)"}, "top": {"eV_against_the_top_on_the_structures_mesh": 0.0, "parting_Si5–H7_Å": 2.36, "bonded": "Si to 3 Ru; H to 1 Ru (×2); H to 2 Ru"}, "after": {"eV_against_the_top_on_the_structures_mesh": -0.11, "parting_Si5–H7_Å": 2.93, "bonded": "Si to 3 Ru; H to 1 Ru (×2); H to 3 Ru"}}, "at_the_top": {"bonds_to_the_slab_Å": {"Si5–Ru(s)": [2.37, 2.46, 2.52], "H6–Ru(s)": [1.78], "H7–Ru(s)": [1.64, 1.91], "H8–Ru(s)": [1.74]}, "own_bonds_Å": {"Si1–H2": 1.49, "Si1–H3": 1.48, "Si1–H4": 1.49, "Si1–Si5": 2.36, "Si5–H6": 1.65, "Si5–H8": 1.72}, "bader_charge_e": 0.69, "bader_charges_e": {"Si1": 2.37, "H2": -0.61, "H3": -0.59, "H4": -0.61, "Si5": 0.96, "H6": -0.42, "H7": -0.01, "H8": -0.39}, "work_function_eV": {"the_layer_alone": 7.5, "with_it": 6.45}, "wavenumbers_cm-1": "164i 43 56 65 167 201 267 471 492 496 511 622 800 876 894 900 1036 1266 1499 1553 1726 2178 2204 2214", "to_the_nearest_spectators_Å": ["H7–F(l) 1.82", "H6–F(l) 2.23", "H7–F(l) 2.46"], "structure_Å": "Si1 0.00 0.00 4.15; H2 1.24 -0.48 4.82; H3 -1.10 -1.00 4.18; H4 -0.41 1.35 4.62; Si5 0.56 0.25 1.87; H6 1.98 -0.56 1.69; H7 -0.38 -1.78 1.15; H8 0.87 1.93 1.69; Ru(s) -0.84 -0.57 0.14; Ru(s) 1.93 -0.58 -0.08; Ru(s) 0.61 1.81 -0.03; Ru(s) 0.64 -2.92 0.00; F(l) 0.78 -2.94 1.96; F(l) 3.89 0.58 1.64; F(l) -2.23 -3.25 1.84"}}, "doubts": ["The barrier to getting through the layer from the gas has no estimate here, and may be what limits this step.", "Some of these results are doubtful; see the notes after them."], "notes_on_the_results": {"doubts": ["On PET-MAD 7 of 56 starts of Si2H6* broke up, so it may split where it reaches the slab, as most of those starts put it in a ready hole in the layer. Its state is only the lowest that stayed whole.", "In rev-vdW-DF2 2 of 4 starts of SiH3SiH2* didn't stay as they were. The lowest of those became SiH3SiH* + H*, 0.84 eV below the given state, which may be short-lived.", "In rev-vdW-DF2 1 of 2 starts of SiH3SiH2* on the clean face didn't stay as they were. The lowest of those became SiH2SiH2* + H*, 0.40 eV below the given state, which may be short-lived."]}, "run_times": ["a search for a fragment's layers with the learned potential PET-MAD (88 atoms): 1,569 s on 16 vCPUs (AMD EPYC).", "anneals by molecular dynamics, and relaxations with a learned potential, and not DFT (76 atoms): 120 s on one shared H100.", "relaxations with a learned potential, and not DFT (76 atoms): 2 s on one shared H100.", "rev-vdW-DF2 relaxation of a slab in our DFT code, 5 runs (76 atoms): 44 to 237 s each on 16 vCPUs (AMD EPYC, Intel Xeon).", "rev-vdW-DF2 single point on a slab in our DFT code, with a search for lower electronic states, 4 runs (76 to 84 atoms): 115 to 749 s each on 16 vCPUs (AMD EPYC, Intel Xeon).", "a search for a fragment's poses with the learned potential PET-MAD (72 atoms): 152 s on 16 vCPUs (AMD EPYC).", "a search for a fragment's poses among spectators with the learned potential PET-MAD (84 atoms): 467 s on 16 vCPUs (Intel Xeon).", "a search for a step's saddles with the learned potential PET-MAD (84 atoms): 2,630 s on 16 vCPUs (Intel Xeon).", "rev-vdW-DF2 search for a saddle and its ends in our DFT code, with the learned potential PET-MAD choosing the steps, 3 runs (84 atoms): 602 to 2,349 s each on 16 vCPUs (AMD EPYC, Intel Xeon).", "r²SCAN+rVV10 single point on a slab in our DFT code, with a search for lower electronic states, 2 runs (76 to 84 atoms): 130 to 249 s each on 16 vCPUs (AMD EPYC, Intel Xeon).", "optB88-vdW single point on a slab in our DFT code, with a search for lower electronic states, 2 runs (76 to 84 atoms): 162 to 283 s each on 16 vCPUs (Intel Xeon).", "RPBE single point on a slab in our DFT code, with a search for lower electronic states, 2 runs (76 to 84 atoms): 51 to 72 s each on 16 vCPUs (AMD EPYC, Intel Xeon).", "rev-vdW-DF2 relaxation of a held top in our DFT code, with the learned potential PET-MAD choosing the steps (84 atoms): 232 s on 16 vCPUs (AMD EPYC).", "rev-vdW-DF2 force constants of an adsorbate by finite differences in our DFT code, 2 runs (84 atoms): 357 to 486 s each on 16 vCPUs (AMD EPYC)."]}